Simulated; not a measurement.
{"formula": "Zr6RhSn2", "space_group": "P-62m", "property": "Mössbauer parameters", "of": {"nucleus": "119Sn"}, "method": {"name": "r²SCAN", "program": "dft", "known_error": "In our tests its isomer shifts missed 27 measured ones by 0.12 mm/s on average, and its splittings were typically a quarter off, and too large for tin(II)."}, "notes": ["The parameters are for atoms at rest. Velocities are for the γ ray of 23.87 keV. The splitting has the sign of eQVzz, for the excited level's tabulated quadrupole moment Q of −132 mb (Stone, IAEA, INDC(NDS)-0833, 2021).", "The isomer shift is against CaSnO₃ or SnO₂, from the density at the nucleus by a straight line that is fitted to the measured shifts of 27 sites. How well it ranks similar crystals hasn't been tested.", "Spin–orbit coupling is left out, which can move the gradients at and beside Sn. In our tests it moved some heavy elements' by next to nothing, and Bi's in Bi₂Se₃ by over half."], "structure": {"cell": {"a": 8.055, "c": 3.512}, "sites": [["Zr", "3f", 0.4002, 0, 0], ["Zr", "3g", 0.7498, 0, 0.5], ["Rh", "1a", 0, 0, 0], ["Sn", "2d", "1/3", "2/3", 0.5]], "relaxed_in": "r²SCAN", "starting_structure": "a calculated one from the Open Quantum Materials Database"}, "values": {"sites": {"Sn": {"isomer_shift_mm_per_s": 1.72, "quadrupole_splitting_mm_per_s": -1.3, "Vzz_1e21_V_per_m2": 15.7, "asymmetry": 0, "Vzz_axis": "along c"}}}, "ground_state": {"method": "r²SCAN", "program": "dft", "energy_above_hull_meV_per_atom": 0, "magnetic_order": "none"}, "notes_on_the_results": {"notes": ["By Löwdin's projections, Sn's valence shell holds 1.34 s and 3.16 p electrons, of which the p orbital along the axis of Vzz holds 0.92 electrons, and the two across it 1.12 each on average. These counts move charge from anions to cations, so they compare only between sites with like neighbours, and to about 0.03 electron. In our tests an imbalance of under 0.2 electron followed the gradient poorly. In a few test crystals an s electron was worth about +3.6 mm/s of shift, and a p electron −0.4."]}, "run_times": {"this_property": ["r²SCAN single point with electric field gradients (9 atoms, 2,300 k-points): 25 s on 16 vCPUs (AMD EPYC).", "r²SCAN single point with electric field gradients (9 atoms, 1,152 k-points): 39 s on 4 vCPUs (AMD EPYC).", "r²SCAN single point (9 atoms, 504 k-points): 31 s on 4 vCPUs (AMD EPYC).", "Together these used 11 vCPU-minutes."]}}